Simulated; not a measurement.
{"title": "CH₃Cl breaking its C–Cl bond, on bare IrO₂(110)", "sort": "an etchant's dissociation", "process": "chemical etching, by neutral molecules or atoms in a vacuum, with no ions, light or solvent", "equation": "the surface + CH₃Cl(g) → CH₃ (on 1 Ir) + Cl (on 1 Ir)", "notation": "A star marks an atom that is bound to the rest of the solid, a dot a dangling bond, and (g) one molecule or atom in the gas.", "surface": "bare IrO₂(110).", "molecules": ["CH₃Cl, chloromethane"], "series": [{"series": "A molecule breaks one of its bonds on a bare surface (the surface: bare IrO₂(110))", "what_changes": "the etchant", "here": "CH₃Cl"}, {"series": "A molecule breaks one of its bonds on a bare surface (the etchant: CH₃Cl)", "what_changes": "the surface and its site", "here": "bare IrO₂(110)"}], "method": {"slab": "The slab was cut from the bulk crystal, with 3 trilayers. The lowest is held at the bulk's places. For this record DFT relaxed all but the 36 held atoms of the slab's 108 (Ir₃₆O₇₂), in a periodic cell of 11.40 by 11.40 Å at 113° (1.20 nm²) that is 25 Å high.", "dft": "Plane-wave PAW DFT, with a cutoff of 570 eV (around which the plane waves fade out), a 3×3 mesh of k-points centred on Γ, Gaussian smearing of 0.2 eV and a dipole correction. Each gas is one molecule in a box, at the same cutoff. Structures were converged on r²SCAN+rVV10's own forces, to 0.03 eV/Å unless a doubt says otherwise, by our optimiser, in which a learned potential only chooses the next point. Each energy is then a single point with a search for lower electronic states, magnetic ones included. The values in rev-vdW-DF2 and RPBE are such single points on r²SCAN+rVV10's structures, and not those methods' own minima or saddles. RPBE has no dispersion term, so can put a state that dispersion binds, as it does a large adsorbed molecule, far too high.", "search": "Paths were searched with the potential PET-MAD (PET-MAD-S 1.6, learned from r²SCAN without spin), with D3(BJ) added. From 4 choices of reacting atoms it relaxed 102 poses with the bonds half made, tried to climb from 16 of them to saddles, and drove the bonds from 10 other starts, and found 10 paths, repeats included. The choices were of these sorts: with only Cl drawn to Ir; with Cl drawn to Ir and C to O; with Cl drawn to Ir and C to Ir. 5 of the lowest paths were then tried in DFT. The record gives one that runs downhill from the gas if there is one, and otherwise the lowest, preferring those without side reactions. Each saddle has a negative curvature in DFT, and was followed down on both sides. A lower path, or another reaction altogether, may exist. Any barrier between the gas and the path's start wasn't searched for in DFT. Beside those counts, a second search from 40 new starts, with another learned potential, offered DFT two further paths. The lowest product was sought from poses of the whole gas, and then by 380 relaxations in another learned potential, with the fragments set down at random sites or as in like cases' products. DFT relaxed 4 of the forms that those searches gave. The times that are listed leave out those searches' runs on the potentials.", "zero_point_terms": "They are harmonic, from the vibrations of 15 atoms at and around the reacting bonds, with all the others held.", "warnings": "The optimiser's points go through the program's interface for dynamics, which can warn of a trajectory's energy whenever the search jumps to an unrelated structure. A real change of electronic state at a given structure shows against its single point, and is then listed as a doubt."}, "known_errors": ["This sort of step hasn't been checked against measurements. Where 17 saddles from the same search were set against experiments, mostly for small molecules on silicon and metals, r²SCAN+rVV10's energy from the gas was off by 0.38 eV on average (70% of their mean size), and too low in 16. In a related check of 14 measured bonds of H, O, Cl and I atoms to metals, r²SCAN+rVV10 overbound by a mean 12% (28% in the four with a halogen), where RPBE erred by 5%.", "In a random 44 steps with a whole barrier, a harder search from another seed moved that by a mean 0.04 eV (3%), and lowered no highest saddle by over 0.05 eV, but in two it found only a barrier 0.3 or 0.5 eV (5 or 48%) higher. Of eight with a partial or stray path, it lowered one by 1.05 eV (75% of those barriers' mean). Of 11 with no barrier, it gave a saddle in one. ", "Energies are electronic ones, extrapolated to no smearing, with no zero-point, thermal or entropy terms and no spin–orbit coupling. They hold for this slab and coverage, and the slab's size wasn't varied for this case."], "doubts": ["Some of these results are doubtful; see the notes after them."], "reacting_bonds": {"mechanism_searched": "One C–Cl bond parts. The halves were drawn towards open atoms of the surface, but are free to end anywhere, or to part further.", "site_and_mechanism": "with Cl drawn to Ir and C to Ir", "bonds_to_break": ["Cl113–C109"], "pairs_that_the_search_drew_together": ["Ir79–Cl113", "Ir80–C109"]}, "outcome": "One saddle was found on the path. The lowest product found with no other bond of the gas parted is CH₃ (on 1 O) + Cl (on 1 Ir).", "values": [{"quantity": "barrier", "definition": "The energy of the saddle less that of the adsorbed complex. The path itself starts 0.05 eV above the latter, and no barrier between those two was calculated.", "eV": {"r²SCAN+rVV10": 0.88, "rev-vdW-DF2": 0.9, "RPBE": 1.15}, "agreement": "The slab's 2 methods with dispersion span 0.02 eV, or 2% of r²SCAN+rVV10's value.", "zero_point_term_to_add_eV": {"r²SCAN+rVV10": -0.1}}, {"quantity": "saddle's energy from the gas", "definition": "The energy of the saddle less that of the reactants apart. It's negative where the saddle lies below the gas's level.", "eV": {"r²SCAN+rVV10": -0.73, "rev-vdW-DF2": -0.51, "RPBE": 0.57}, "agreement": "The slab's 2 methods with dispersion agree on the sign, and span 0.22 eV, or 30% of r²SCAN+rVV10's value. RPBE, without dispersion, has the opposite sign to r²SCAN+rVV10.", "zero_point_term_to_add_eV": {"r²SCAN+rVV10": -0.04}}, {"quantity": "reverse barrier", "definition": "The energy of the saddle less that of the path's end.", "eV": {"r²SCAN+rVV10": 1.81, "rev-vdW-DF2": 1.82, "RPBE": 2.03}, "agreement": "The slab's 2 methods with dispersion span 0.01 eV, or 1% of r²SCAN+rVV10's value.", "zero_point_term_to_add_eV": {"r²SCAN+rVV10": -0.08}}, {"quantity": "adsorption energy", "definition": "The energy of the adsorbed complex less that of the reactants apart. It's negative where the gas binds, before it reacts. Only places near the reacting sites were searched.", "eV": {"r²SCAN+rVV10": -1.61, "rev-vdW-DF2": -1.4, "RPBE": -0.58}, "agreement": "The slab's 2 methods with dispersion agree on the sign, and span 0.21 eV, or 13% of r²SCAN+rVV10's value. RPBE, without dispersion, has the same sign as r²SCAN+rVV10.", "zero_point_term_to_add_eV": {"r²SCAN+rVV10": 0.06}}, {"quantity": "reaction energy", "definition": "The energy of the path's end less that of the reactants apart. It's negative where the step releases energy. The product is the minimum in which this path ends, and may not be the lowest.", "eV": {"r²SCAN+rVV10": -2.54, "rev-vdW-DF2": -2.33, "RPBE": -1.46}, "agreement": "The slab's 2 methods with dispersion agree on the sign, and span 0.21 eV, or 8% of r²SCAN+rVV10's value. RPBE, without dispersion, has the same sign as r²SCAN+rVV10.", "zero_point_term_to_add_eV": {"r²SCAN+rVV10": 0.04}}, {"quantity": "reaction energy to the lowest product found", "definition": "The energy of the same bond's splitting, to the lowest product of a separate search over sites and conformers, which a learned potential proposed and DFT relaxed. No path to that product was calculated. This case's series take this value. In it C109 is bonded to H112, H110, H111 and O107; Cl113 is bonded to Ir79.", "eV": {"r²SCAN+rVV10": -2.78, "rev-vdW-DF2": -2.46, "RPBE": -1.56}, "agreement": "The slab's 2 methods with dispersion agree on the sign, and span 0.32 eV, or 12% of r²SCAN+rVV10's value. RPBE, without dispersion, has the same sign as r²SCAN+rVV10."}], "rate_constants": {"about": "log₁₀ of rates in s⁻¹ over one saddle at one site, by harmonic transition-state theory. Each takes its method's energies, and r²SCAN+rVV10's quantum vibrations of the atoms that the zero-point terms cover, with those under 50 cm⁻¹ raised to that. The spread is that of the methods with dispersion. It isn't the whole error, since tunnelling, other paths, anharmonic motion and the other atoms' entropy are left out. None is given where a barrier is too low for the theory, or from a molecule that the method binds by under 3kT. They haven't been checked against measurements, and aren't rates of growth or etching.", "tables": [{"of": "From the gas over the saddle. It's for a free site and an ideal gas at 1 Torr, and holds while adsorbed molecules mostly desorb again. None is given where they would mostly fill the site.", "rates": [{"celsius": 600, "log10_per_second": {"r²SCAN+rVV10": null, "rev-vdW-DF2": 4.2, "RPBE": -2.0}}]}, {"of": "From the adsorbed complex over the saddle. The molecule can desorb instead, so this doesn't rank gases by how readily they react.", "rates": [{"celsius": 25, "log10_per_second": {"r²SCAN+rVV10": -1.2, "rev-vdW-DF2": -1.6, "RPBE": -5.9}, "spread_in_decades": 0.4}, {"celsius": 250, "log10_per_second": {"r²SCAN+rVV10": 4.4, "rev-vdW-DF2": 4.2, "RPBE": 1.8}, "spread_in_decades": 0.2}, {"celsius": 600, "log10_per_second": {"r²SCAN+rVV10": 7.5, "rev-vdW-DF2": 7.3, "RPBE": 5.9}, "spread_in_decades": 0.2}]}, {"of": "Backwards from the path's end over the saddle.", "rates": [{"celsius": 25, "log10_per_second": {"r²SCAN+rVV10": -16.8, "rev-vdW-DF2": -17.0, "RPBE": -20.6}, "spread_in_decades": 0.2}, {"celsius": 250, "log10_per_second": {"r²SCAN+rVV10": -4.1, "rev-vdW-DF2": -4.2, "RPBE": -6.3}, "spread_in_decades": 0.1}, {"celsius": 600, "log10_per_second": {"r²SCAN+rVV10": 2.7, "rev-vdW-DF2": 2.6, "RPBE": 1.4}, "spread_in_decades": 0.1}]}]}, "notes": ["In rev-vdW-DF2 the atoms' moments differ much from r²SCAN+rVV10's in the saddle and the path's end.", "In RPBE the atoms' moments differ much from r²SCAN+rVV10's in the saddle and the path's end."], "states": {"about": "All of these are r²SCAN+rVV10's, unless a key names another method. An atom's number is its place in the cell, and a bonded neighbour is any atom within about 1.3 times the sum of the covalent radii, which at a saddle can be a mere contact. Energies count from the surface before the step, with any arriving gas far away. An imaginary wavenumber is from DFT's curvature along a direction that the optimiser's model gave, so its size is a lower limit. Stiff vibrations are the harmonic ones above 1300 cm⁻¹, of the atoms around the reacting bonds alone. Atoms' moments are Hirshfeld's. Where a molecule has no bound empty level, its LUMO is a state of its box. A d band's centre is taken from 10 eV below the Fermi level to 5 eV above. The dipole is the whole cell's, and is positive where its positive end is on top.", "in_order": [{"state": "the surface before the step", "is": "a minimum", "bonded_neighbours_Å": {"Ir79": "O67 1.92, O100 1.99, O101 1.99, O93 2.00, O91 2.00", "Ir80": "O68 1.92, O102 1.99, O101 1.99, O92 2.00, O91 2.00"}, "bader_charges_e": {"Ir79": 1.64, "Ir80": 1.64}, "work_function_eV": 6.09, "d_band_centres_from_the_fermi_level_eV": {"Ir79": -2.06, "Ir80": -2.06}, "dipole_e_Å": -0.02}, {"state": "the arriving gas", "is": "a molecule of CH₃Cl", "lengths_Å": {"Cl113–C109": 1.78}, "stiff_vibrations_per_cm": [1374, 1478, 1478, 3072, 3169, 3170], "bonded_neighbours_Å": {"C109": "H110 1.09, H112 1.09, H111 1.09, Cl113 1.78", "Cl113": "C109 1.78"}, "bader_charges_e": {"C109": 0.17, "Cl113": -0.3}, "homo_lumo_gap_eV": {"r²SCAN+rVV10": 7.02}}, {"state": "the adsorbed complex", "is": "a minimum off the path, the lowest that was found with the gas whole, which may lie at another site", "energy_eV": -1.61, "lengths_Å": {"Cl113–C109": 1.81, "Cl113–Ir79": 2.37, "H112–O103": 2.14}, "stiff_vibrations_per_cm": [1365, 1436, 1462, 3059, 3174, 3189], "bonded_neighbours_Å": {"Ir79": "O67 1.96, O93 2.00, O100 2.00, O91 2.00, O101 2.01, Cl113 2.37", "O103": "Ir85 1.97, Ir87 1.97", "C109": "H112 1.09, H111 1.09, H110 1.09, Cl113 1.81", "H112": "C109 1.09", "Cl113": "C109 1.81, Ir79 2.37"}, "bader_charges_e": {"Ir79": 1.66, "O103": -0.85, "C109": 0.1, "H112": 0.14, "Cl113": -0.19, "sum over the atoms from the gas": 0.2}, "work_function_eV": 5.29, "dipole_e_Å": 0.5}, {"state": "the path's start", "is": "a minimum", "energy_eV": -1.56, "lengths_Å": {"Cl113–C109": 1.8, "Ir79–Cl113": 2.37, "Ir80–C109": 3.53}}, {"state": "the saddle", "is": "a saddle", "energy_eV": -0.73, "lengths_Å": {"Cl113–C109": 2.28, "Ir79–Cl113": 2.29, "Ir80–C109": 2.08}, "imaginary_wavenumber_per_cm": 257, "stiff_vibrations_per_cm": [1360, 1590, 1965, 3096, 3214], "bonded_neighbours_Å": {"Ir79": "O67 1.95, O91 1.99, O101 2.00, O93 2.00, O100 2.00, Cl113 2.29", "Ir80": "H110 1.68, O92 2.01, O91 2.01, O101 2.02, O102 2.02, O68 2.04, C109 2.08", "C109": "H111 1.09, H112 1.09, H110 1.25, Ir80 2.08", "Cl113": "Ir79 2.29"}, "bader_charges_e": {"Ir79": 1.71, "Ir80": 1.66, "C109": -0.09, "Cl113": -0.25, "sum over the atoms from the gas": -0.05}, "moments_muB": {"cell": 1.91, "Ir79": 0.06, "Ir80": 0.01, "C109": 0.0, "Cl113": 0.01}, "work_function_eV": 5.69, "dipole_e_Å": 0.23, "other_bonds_since_the_reactants": "Ir80–H110 formed"}, {"state": "the path's end", "is": "a minimum", "energy_eV": -2.54, "lengths_Å": {"Cl113–C109": 3.45, "Ir79–Cl113": 2.27, "Ir80–C109": 2.05}, "stiff_vibrations_per_cm": [1423, 1427, 3003, 3098, 3135], "bonded_neighbours_Å": {"Ir79": "O93 1.99, O100 2.00, O91 2.00, O67 2.00, O101 2.00, Cl113 2.27", "Ir80": "O92 1.98, O101 1.98, O91 1.98, O102 1.99, O68 2.11, C109 2.05", "C109": "H112 1.09, H111 1.09, H110 1.09, Ir80 2.05", "Cl113": "Ir79 2.27"}, "bader_charges_e": {"Ir79": 1.74, "Ir80": 1.62, "C109": -0.15, "Cl113": -0.38, "sum over the atoms from the gas": -0.45}, "moments_muB": {"cell": 1.41, "Ir79": 0.18, "Ir80": 0.18, "C109": 0.0, "Cl113": 0.06}, "work_function_eV": 6.42, "dipole_e_Å": -0.26}]}, "structures": {"about": "Positions in Å of the reacting groups and the atoms that hold them, with the vacuum along +z. The minima and saddles are r²SCAN+rVV10's. The slab is periodic in its plane, so two bonded atoms may be printed a cell apart.", "the path's start": "O67 7.88 6.12 11.57; O68 10.59 4.48 11.55; Ir79 7.79 5.99 13.52; Ir80 10.42 4.22 13.44; O91 9.79 6.11 13.58; O92 12.40 4.36 13.60; O93 7.14 7.88 13.58; O100 5.79 5.86 13.49; O101 8.44 4.09 13.49; O102 11.07 2.35 13.52; C109 8.68 4.60 16.49; H110 8.25 3.69 16.09; H111 9.70 4.78 16.17; H112 8.61 4.66 17.57; Cl113 7.70 6.00 15.89", "the saddle": "O67 7.86 6.11 11.54; O68 10.50 4.37 11.60; Ir79 7.84 6.00 13.49; Ir80 10.45 4.25 13.64; O91 9.82 6.16 13.45; O92 12.46 4.38 13.56; O93 7.18 7.89 13.57; O100 5.84 5.88 13.52; O101 8.46 4.11 13.38; O102 11.10 2.35 13.46; C109 10.00 4.50 15.65; H110 10.92 3.80 15.18; H111 10.53 5.25 16.22; H112 9.47 3.73 16.21; Cl113 8.11 5.77 15.76", "the path's end": "O67 7.89 6.09 11.56; O68 10.50 4.35 11.52; Ir79 7.82 6.04 13.56; Ir80 10.45 4.28 13.63; O91 9.81 6.16 13.60; O92 12.43 4.41 13.59; O93 7.18 7.92 13.51; O100 5.83 5.90 13.46; O101 8.47 4.15 13.56; O102 11.09 2.40 13.55; C109 10.52 4.20 15.68; H110 11.38 3.59 15.96; H111 10.62 5.21 16.07; H112 9.61 3.73 16.05; Cl113 7.64 6.10 15.82"}, "notes_on_the_results": {"doubts": ["This thin slab shears by about 0.2 Å across its rows, which a thick one may not."]}, "run_times": ["search for the step's paths with the learned potential PET-MAD and D3(BJ) (113 atoms): 2,826 s on 16 vCPUs (AMD EPYC).", "starts for a second search with the learned potential PET-MAD and D3(BJ) (113 atoms): 447 s on 8 vCPUs (AMD EPYC).", "searches for saddles and their ends with a learned potential, and not DFT (113 atoms): 23 s on one shared H100.", "single points on a second search's paths with the learned potential PET-MAD and D3(BJ) (113 atoms): 96 s on 4 vCPUs (AMD EPYC).", "r²SCAN+rVV10 relaxation, with the learned potential PET-MAD choosing the steps, 7 runs (108 to 113 atoms): 142 to 757 s each on 16 vCPUs (AMD EPYC, AMD EPYC 9755, Intel Xeon 6975P-C).", "r²SCAN+rVV10 single point, with a search for lower electronic states, 10 runs (108 to 113 atoms): 1,235 to 8,510 s each on 16 vCPUs (AMD EPYC, AMD EPYC 9755, Intel Xeon, Intel Xeon 6975P-C).", "r²SCAN+rVV10 relaxation of a molecule in the DFT code, with the learned potential PET-MAD choosing the steps (5 atoms): 21 s on 8 vCPUs (AMD EPYC).", "r²SCAN+rVV10 single point of a molecule in the DFT code, with a search for lower electronic states (5 atoms): 24 s on 8 vCPUs (AMD EPYC).", "r²SCAN+rVV10 search for saddles and their ends in the DFT code, with the learned potential PET-MAD choosing the steps (113 atoms): 7,357 s on 16 vCPUs (Intel Xeon 6975P-C).", "rev-vdW-DF2 single point, with a search for lower electronic states, 2 runs (108 to 113 atoms): 383 to 1,068 s each on 16 vCPUs (AMD EPYC, AMD EPYC 9755).", "RPBE single point, with a search for lower electronic states, 2 runs (108 to 113 atoms): 848 to 1,458 s each on 16 vCPUs (AMD EPYC 9755, Intel Xeon).", "rev-vdW-DF2 single point of a molecule in the DFT code, with a search for lower electronic states (5 atoms): 57 s on 8 vCPUs (Intel Xeon).", "RPBE single point of a molecule in the DFT code, with a search for lower electronic states (5 atoms): 32 s on 8 vCPUs (Intel Xeon).", "rev-vdW-DF2 single points on 3 structures in the DFT code, with a search for lower electronic states (113 atoms): 1,352 s on 32 vCPUs (AMD EPYC).", "RPBE single points on 3 structures in the DFT code, with a search for lower electronic states (113 atoms): 1,310 s on 32 vCPUs (Intel Xeon).", "r²SCAN+rVV10 force constants by finite differences in the DFT code, 4 runs (108 to 113 atoms): 2,871 to 13,061 s each on 16 vCPUs (AMD EPYC, AMD EPYC 9R45, Intel Xeon).", "r²SCAN+rVV10 force constants by finite differences in the DFT code (5 atoms): 325 s on 8 vCPUs (Intel Xeon)."]}